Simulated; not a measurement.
{"formula": "Y3ScAg2", "space_group": "P4/mmm", "property": "electric field gradients and quadrupole couplings", "method": {"name": "r²SCAN", "program": "dft", "known_error": "In our tests on 74 crystals, none a known magnet or with a U, 83 quadrupole couplings lay typically 10% from the measured ones, but small ones can be far off, and in four salts with nearly degenerate d orbitals Fe's Mössbauer splittings were mostly 1.6 to 3 times too large."}, "notes": ["The gradients are for atoms at rest. Vzz is the tensor's principal value of largest size. A coupling is the size of eQVzz/h, for the isotope's tabulated quadrupole moment Q (Stone, IAEA, INDC(NDS)-0833, 2021). A site's number counts its element's sites in the structure's order.", "The gradients are those of the magnetic state, whose order, uneven filling of the orbitals or slight distortion can give a site a gradient or an asymmetry that the structure's symmetry forbids. Where it makes a site's atoms differ, the largest is given. An NQR line leaves out the hyperfine field of that order, which would split it.", "The remaining notes are on the crystal's structure and ground state.", "r²SCAN can give a metal moments that are too large, or that the real one lacks, and can choose the wrong order."], "caution": "Some of these results are doubtful; see the notes after them.", "values": {"sites": {"Y1": {"Vzz_1e21_V_per_m2": -1.15, "asymmetry": 0.0}, "Y2": {"Vzz_1e21_V_per_m2": 0.25, "asymmetry": 0.0}, "Sc": {"Vzz_1e21_V_per_m2": -0.25, "asymmetry": 0.0, "Vzz_axis": "along c", "isotope": "45Sc", "quadrupole_coupling_size_MHz": 1.32, "highest_NQR_line_MHz": 0.284}, "Ag": {"Vzz_1e21_V_per_m2": -1.89, "asymmetry": 0.0}}}, "structure": {"cell": {"a": 3.59, "c": 12.049}, "sites": [["Y", "1a", 0, 0, 0], ["Y", "2g", 0, 0, 0.3041], ["Sc", "1d", 0.5, 0.5, 0.5], ["Ag", "2h", 0.5, 0.5, 0.1554]], "relaxed_in": "r²SCAN", "starting_structure": "a calculated one from the Alexandria database"}, "ground_state": {"method": "r²SCAN", "program": "dft", "energy_above_hull_meV_per_atom": 35, "magnetic_order": "antiferromagnetic"}, "notes_on_the_results": {"notes": ["At Sc, a coarser mesh of k-points changes the gradient by 5%.", "At Y1, Y2 and Ag, a coarser mesh of k-points may change the gradient by up to a quarter, or by 0.04 × 10²¹ V/m² where it is small."]}, "run_times": {"this_property": ["r²SCAN single point with electric field gradients, 2 runs (12 atoms, spin-polarised): 34 s (288 k-points) and 39 s (676 k-points) on 16 vCPUs (AMD EPYC)."]}}